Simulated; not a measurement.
{"formula": "Sr3Ga3SbSi2O14", "space_group": "P321", "property": "point defect", "of": {"defect": "Pm on Sr's site"}, "method": {"name": "r²SCAN supercell at one k-point, searched from several starting structures in PBEsol, corrected for its size, and set against HSE06's band edges, with the 4f electrons of Pm held in the core, as many as Pm³⁺ has", "program": "VASP 6.6.1, with our DFT code for the band edges and the permittivity, and pydefect 0.10.1 for the correction", "known_error": "This sort of defect wasn't checked systematically, but donors' levels deeper than 0.1 eV were 0.4 eV from measured ones on average, and anion vacancies' 0.6 eV; any level at which the 4f shell of Pm gains or loses an electron is missing, and so is any charge that needs one; formation energies were 0.5 eV off for Schottky and Frenkel pairs, nearly all in halides, and a like calculation of neutral oxygen vacancies was 0.8 eV off."}, "notes": ["Charges from +1 to −1 were calculated, in a supercell of 69 atoms whose images lie 9.7 Å apart. There, at one mean-value k-point, away from Γ, VASP relaxed ten defect structures with PBEsol, and then, with r²SCAN, the best at each charge that the defect held. A relaxation stops, often at its first step in the second functional, once it is predicted to gain under 4 meV more in the first or 8 meV in the second, and that gain is counted. One that runs out of steps may have up to 50 meV left. The size correction (after Kumagai and Oba) uses a static permittivity of 10.7 to 16.2 by axis.", "Only the nearest neighbours are listed, so longer bonds may be left out.", "The remaining notes are on the crystal's structure and ground state.", "The gap in r²SCAN is typically 20 to 30% too narrow, by our tests."], "caution": "Some of these results are doubtful; see the notes after them.", "values": {"stable_charges": null, "transition_levels": null, "formation_energy_with_fermi_level_at_valence_band_top_eV": null, "formation_energy_with_fermi_level_in_mid_gap_eV": null}, "structure": {"cell": {"a": 8.286, "c": 5.091}, "sites": [["Sr", "3e", 0.4324, 0, 0], ["Ga", "3f", 0.7493, 0, 0.5], ["Sb", "1a", 0, 0, 0], ["Si", "2d", "1/3", "2/3", 0.4674], ["O", "2d", "1/3", "2/3", 0.7812], ["O", "6g", 0.094, 0.2223, 0.7711], ["O", "6g", 0.1681, 0.6952, 0.3348]], "relaxed_in": "r²SCAN", "starting_structure": "a calculated one from the Materials Cloud three-dimensional crystals database, as copied in the data set Massive Atomic Diversity"}, "ground_state": {"method": "r²SCAN", "program": "our DFT code", "energy_above_hull_meV_per_atom": 0, "magnetic_order": "none"}, "notes_on_the_results": {"notes": ["The band edges are HSE06's, by our DFT code, 5.5 eV apart. Aligned by the mean electrostatic potential, HSE06's valence-band top lies 0.83 eV below r²SCAN's, and its conduction-band bottom 0.33 eV above r²SCAN's, whose gap is 4.35 eV with the supercell's settings. These values leave out spin–orbit coupling, which hardly changes the ground state's gap. Unless it is said below, a deep level stays put while those edges move, so its depth changes by that edge's shift.", "The defect's levels aren't settled, since at a charge of −1 the whole cell rearranged. Started from the same rearrangement, the perfect supercell gains nothing that matters in PBEsol, so the rearrangement is the defect's own, and reaches too far for this cell.", "The study goes on without counting those runs of the defect, so none of the numbers below is settled. That leaves no calculated state at a charge of −1, though one there may be stable. It may lie far lower, so any formation energy below may be far too high, and any charge beyond those that were calculated is a guess. As the Fermi level rises through the gap, the defect's charge goes from +1 to 0. (+1/0) lies 4.62 eV above the valence-band top and 0.89 eV below the conduction-band bottom: its electron traps itself on and around one Sb (one with 6 O neighbours). That comes from the closed shell's own orbital, counted from the band edge, which avoids the self-interaction that spreads such a carrier. This level moves with that edge, so HSE06's shift is no part of its depth. In our tests an electron that spreads this far over its neighbours came out up to 1 eV deeper than in HSE06, where that charge often wasn't stable.", "At a charge of +1, it has 8 O at 2.41 to 2.85 Å, where Sr had 8 O at 2.52 to 2.92 Å. At a charge of 0 the defect has the trapped electron. 32% of its orbital is on one Sb, with 49% in all on four O nearby. The Sb's 6 bonds to O, of 1.97 to 2.00 Å, lengthen by between 0.05 and 0.24 Å.", "Formation energy, not settled: −0.75 eV with the Fermi level in mid-gap (−3.50 eV at the valence-band top and 1.12 eV at the conduction-band bottom), under the conditions of growth that favour the defect most, with chemical potentials, counted from the elements at 0 K, of −6.13 eV for Pm and −4.99 eV for Sr, in equilibrium with elemental Sb, solid Ga₂O₃ from the Materials Project, solid Pm₃Ga₅O₁₂ from OQMD, solid Pm₃Sb₅O₁₂ (structure by analogy) and solid Pm₂Si₂O₇ (structure by analogy). Where the energy is below zero, the defect would form until it had moved the Fermi level.", "At a charge of 0 the defect can capture a hole from the valence-band top, which frees 4.62 eV. Its luminescence isn't settled, since its levels aren't, so these numbers are only for information. The atoms then move, by 3.9 amu^½ Å in mass-weighted distance, and give 1.94 eV to phonons, so the emission peaks at 2.69 eV. Of that relaxation, 0.44 eV is the correction for the cell's size, mostly for the ions' polarisation beyond it. The motion and its forces are only those within the cell. By the forces that set off that motion, the phonons' mean energy is 54 meV, and so the Huang–Rhys factor is 36. That makes the band 0.76 eV wide at half its height in the cold, and 0.86 eV at 300 K. The two states' parabolas cross 0.93 eV up, which is the classical barrier to capture without light. Any error in HSE06's gap passes into these energies.", "At a charge of −1 at least one starting structure didn't settle, or rearranged the whole cell, and is left out. The 4f electrons of Pm are held in the core, so any band edge, level or trapping that they would bring is left out.", "These further numbers aren't settled. A state at a charge of −1 isn't counted, since the whole cell rearranged. If it is counted, then by r²SCAN's own states, at +1 and −1, without the trapped one, (+1/−1) lies 0.83 eV below the conduction-band bottom."]}, "run_times": {"this_property": ["Our DFT code, r²SCAN single point (23 atoms, 36 k-points): 17 s on 4 vCPUs (AMD EPYC).", "Our DFT code, HSE06 single point with band energies (23 atoms, 36 k-points, bands at 2 k-points): 90 s on 16 vCPUs (AMD EPYC).", "Our DFT code, r²SCAN single point with band energies (23 atoms, 72 k-points, bands at 4 k-points): 17 s on 4 vCPUs (AMD EPYC).", "Our DFT code, r²SCAN DFPT Γ-point phonons, permittivity and Born charges with their ground state (23 atoms, 36 k-points, further k-points of its own for the field's response): 61 s on 16 vCPUs (AMD EPYC).", "pydefect, finite-size charge corrections, 14 runs: 2 s each on 4 vCPUs (Intel Xeon), summing to 28 s.", "Its runs, timed or not, include those on the perfect crystal, and any on an element, but not those behind its hull of competing phases."]}}